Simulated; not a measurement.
{"formula": "Mn3O4", "space_group": "I4_1/amd", "property": "the elastic constants, and the bulk, shear and Young's moduli", "method": {"name": "small strains, starting from the crystal as relaxed in AM05", "program": "VASP 6.6.1", "run_in": "AM05", "as_run": ["VASP strained the relaxed crystal, in AM05."], "by_quantity": ["bulk modulus: AM05, Hill's mean"], "in_general": "The cell is strained slightly along each independent direction, its atoms are relaxed, and the elastic constants are read from the stresses, in the ground state's own method and magnetic order. The moduli are Hill's means for a dense polycrystal at 0 K. They say how a perfect crystal gives at first, and nothing of when it yields or breaks. Our DFT code, VASP or ABINIT gives the forces and stresses, and our own scripts fit the constants to them. Outside our DFT code they also relax the atoms, and they correct VASP's stress for its cutoff."}, "notes": ["VASP strained the relaxed crystal, in AM05."], "values": {"bulk_modulus_in_GPa": 125, "shear_modulus_in_GPa": 42, "Young's_modulus_in_GPa": 113}, "structure": {"origin_choice": 2, "cell": {"a": 5.692, "c": 9.356}, "sites": [["Mn", "4a", 0, 0.75, 0.125], ["Mn", "8d", 0, 0, 0.5], ["O", "16h", 0, 0.0249, 0.2554]], "relaxed_in": "AM05", "starting_structure": "a measured one from the Crystallography Open Database"}, "notes_on_the_results": {"notes": ["Elastic constants in GPa (atoms relaxed under strains of about 1%, x along a and y in the plane of a and b, averaged over magnetic domains): C₁₁ = 238, C₁₂ = 95.4, C₁₃ = 92.6, C₃₃ = 137, C₄₄ = 41.6, C₆₆ = 26.7.", "A polycrystal, by Hill's mean: bulk modulus 125 GPa, shear modulus 41.7 GPa, Young's modulus 113 GPa, Poisson's ratio 0.35."]}, "run_times": {"this_calculation": ["The learned potential PET-OMat, finite-difference Hessian to precondition DFT's relaxation, 7 runs (14 atoms): 11 to 13 s each on 4 vCPUs (Intel Xeon), summing to 80 s.", "VASP, AM05 relaxation in a fixed cell for the elastic constants, 7 runs (14 atoms, 384 k-points, spin-polarised): from 18 min (3 steps) to 49 min (4 steps) on 16 vCPUs, summing to 3.8 h.", "Together these used 61 vCPU-hours."]}}